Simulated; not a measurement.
{"formula": "Ti2V2W3", "space_group": "R-3m", "property": "electric field gradients and quadrupole couplings", "method": {"name": "r²SCAN", "program": "dft", "known_error": "In our tests on 74 crystals, none a known magnet or with a U, 83 quadrupole couplings lay typically 10% from the measured ones, but small ones can be far off, and in four salts with nearly degenerate d orbitals Fe's Mössbauer splittings were mostly 1.6 to 3 times too large."}, "notes": ["The gradients are for atoms at rest. Vzz is the tensor's principal value of largest size. A coupling is the size of eQVzz/h, for the isotope's tabulated quadrupole moment Q (Stone, IAEA, INDC(NDS)-0833, 2021). A site's number counts its element's sites in the structure's order.", "Spin–orbit coupling is left out, which can move the gradients at and beside W. In our tests it moved some heavy elements' by next to nothing, and Bi's in Bi₂Se₃ by over half.", "We haven't compared a gradient at W1 and W2 with measurement, so the known error doesn't cover it.", "The gradients are those of the magnetic state, whose order, uneven filling of the orbitals or slight distortion can give a site a gradient or an asymmetry that the structure's symmetry forbids. Where it makes a site's atoms differ, the largest is given. An NQR line leaves out the hyperfine field of that order, which would split it.", "The remaining notes are on the crystal's structure and ground state.", "r²SCAN can give a metal moments that are too large, or that the real one lacks, and can choose the wrong order."], "caution": "Some of these results are doubtful; see the notes after them.", "values": {"sites": {"Ti": {"Vzz_1e21_V_per_m2": 0.57, "asymmetry": 0.0, "isotope": "49Ti", "quadrupole_coupling_size_MHz": 3.43, "highest_NQR_line_MHz": 0.735}, "V": {"Vzz_1e21_V_per_m2": 0.25, "asymmetry": 0.0, "Vzz_axis": "along c (along its bonds to Ti and W)", "isotope": "51V", "quadrupole_coupling_size_MHz": 0.312, "highest_NQR_line_MHz": 0.067}, "W1": {"Vzz_1e21_V_per_m2": -2.45, "asymmetry": 0.0}, "W2": {"Vzz_1e21_V_per_m2": -2.83, "asymmetry": 0.0}}}, "structure": {"cell": {"a": 4.418, "c": 19.139}, "sites": [["Ti", "6c", 0, 0, 0.4252], ["V", "6c", 0, 0, 0.2866], ["W", "3a", 0, 0, 0], ["W", "6c", 0, 0, 0.1451]], "relaxed_in": "r²SCAN", "starting_structure": "a calculated one from the Alexandria database"}, "ground_state": {"method": "r²SCAN", "program": "dft", "energy_above_hull_meV_per_atom": 22, "magnetic_order": "ferromagnetic"}, "notes_on_the_results": {"notes": ["By Löwdin's projections, V's d orbitals hold 3.95 electrons, and dxy + dx²−y² − (dxz + dyz)/2 − dz² is +0.02, with z along the axis of Vzz. These counts move charge from anions to cations, so they compare only between sites with like neighbours, and to about 0.03 electron. A positive imbalance makes Vzz more positive, but uneven p orbitals, which aren't counted, often outweigh it.", "At Ti, W1 and W2, a coarser mesh of k-points may change the gradient by up to a quarter, or by 0.04 × 10²¹ V/m² where it is small."]}, "run_times": {"this_property": ["r²SCAN single point with electric field gradients, 2 runs (7 atoms, spin-polarised): 30 s (2,048 k-points) and 52 s (4,000 k-points) on 16 vCPUs (AMD EPYC).", "r²SCAN single point (7 atoms, 864 k-points, spin-polarised): 66 s on 4 vCPUs (AMD EPYC).", "Together these used 26 vCPU-minutes."]}}